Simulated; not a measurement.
{"formula": "BaCu4SbAs2", "space_group": "P4/mmm", "property": "electric field gradients and quadrupole couplings", "method": {"name": "r²SCAN", "program": "dft", "known_error": "In our tests on 74 crystals, 83 quadrupole couplings of various elements lay typically 10% from the measured ones, and within 25% four times in five, though small ones can be far off."}, "notes": ["The gradients are for atoms at rest. Vzz is the tensor's principal value of largest size. A coupling is the size of eQVzz/h, for the isotope's tabulated quadrupole moment Q (Stone, IAEA, INDC(NDS)-0833, 2021).", "Spin–orbit coupling is left out, which can move the gradients at and beside Sb. In our tests it moved some heavy elements' by next to nothing, and Bi's in Bi₂Se₃ by over half."], "caution": "Some of these results are doubtful; see the notes after them.", "structure": {"cell": {"a": 4.15, "c": 9.286}, "sites": [["Ba", "1a", 0, 0, 0], ["Cu", "4i", 0, 0.5, 0.3233], ["Sb", "1b", 0, 0, 0.5], ["As", "2h", 0.5, 0.5, 0.1938]], "relaxed_in": "r²SCAN", "starting_structure": "a calculated one from the Alexandria database"}, "values": {"sites": {"Ba": {"Vzz_1e21_V_per_m2": -1.96, "asymmetry": 0.0, "isotope": "137Ba", "quadrupole_coupling_size_MHz": 11.2, "highest_NQR_line_MHz": 5.59}, "Cu": {"Vzz_1e21_V_per_m2": -3.34, "asymmetry": 0.25, "Vzz_axis": "at right angles to c", "isotope": "63Cu", "quadrupole_coupling_size_MHz": 17.8, "highest_NQR_line_MHz": 8.98}, "Sb": {"Vzz_1e21_V_per_m2": null}, "As": {"Vzz_1e21_V_per_m2": 5.62, "asymmetry": 0.0, "isotope": "75As", "quadrupole_coupling_size_MHz": 42.3, "highest_NQR_line_MHz": 21.1}}}, "ground_state": {"method": "r²SCAN", "program": "dft", "energy_above_hull_meV_per_atom": 36, "magnetic_order": "none"}, "notes_on_the_results": {"notes": ["In 10²¹ V/m², Vzz comes out as +0.42 (asymmetry 0.00) at Sb. That isn't given as a value, since it changes much with the k-points.", "By Löwdin's projections, Cu's d orbitals hold 9.73 electrons, and dxy + dx²−y² − (dxz + dyz)/2 − dz² is +0.02, with z along the axis of Vzz. These counts move charge from anions to cations, so they compare only between sites with like neighbours, and to about 0.03 electron. A positive imbalance makes Vzz more positive, but uneven p orbitals, which aren't counted, often outweigh it.", "At Ba and As, a coarser mesh of k-points may change the gradient by up to a quarter, or by 0.04 × 10²¹ V/m² where it is small."]}, "run_times": {"this_property": ["r²SCAN single point with electric field gradients (8 atoms, 2,352 k-points): 14 s on 16 vCPUs (AMD EPYC).", "r²SCAN single point with electric field gradients (8 atoms, 1,152 k-points): 50 s on 4 vCPUs (AMD EPYC).", "r²SCAN single point (8 atoms, 576 k-points): 30 s on 4 vCPUs (AMD EPYC).", "Together these used 9.1 vCPU-minutes."]}}